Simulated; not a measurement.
{"material": "amorphous SiO₂/largely crystalline HfO₂ with an oxide layer of 75% Pm and 25% Lu", "family": "dipole layers between amorphous silica and largely crystalline hafnia", "design": {"dopant": "Pm", "codopant": "Lu", "share": 25}, "added_cations_1e14_per_cm2": {"Lu": 1.81, "Pm": 5.44}, "method": "Learned potentials made this structure. NEP89 quenched the two films, and PET-MAD relaxed them, and then, with every mass set to 25 u, melted the middle of the stack at 5000 K, held it at 3200 K for 4.5 ps, cooled it to 1400 K in 9 ps and then to 100 K, and relaxed it. r²SCAN in our DFT code at 500 eV (PAW, Γ point, dipole correction) then relaxed it for up to 12 steps, towards 0.12 eV/Å. Atoms tagged 0 stayed where the potentials put them, and those tagged 2 moved as one body. The undoped stacks' and crystalline oxides' values were calculated beforehand in our DFT code, with the same PAW files. A threshold shift is the vacuum step of a blank, which is the same stack with a layer of HfO₂, less this stack's. The learned potential is poor for open 4f shells, so it melted La in place of Pm, and only the DFT relaxation tells the two apart. There Pm is trivalent, with its 4f electrons held in the core, so their levels are left out of the gap.", "check_against_measurements": "This method missed its check: for six elements, differences between mean shifts were 0.32 V off, where 0.25 was allowed and predicting no change gives 0.44. That supports a large change's direction, and not its size. The other quantities are unchecked. No measured shift was compared for Lu. No measured shift was compared for Pm.", "limits": "There is no silicon channel, gate metal or fixed charge, and the layer was put at the interface by hand. The potentials have no explicit long-range electrostatics. PET-MAD's energies favour large dipoles more than r²SCAN's do, so it probably exaggerates differences between layers. The slab's free faces can set its gap. The melt's height is fixed by an assumed volume for each oxide, which the added thickness mostly repeats.", "note": "This is one small glass. Its step scatters from glass to glass by 0.6 to 1.2 V, depending on the layer, so only the mean of many is a prediction. A state's shares are as our DFT code divides it among the atoms, and another division would give other shares.", "caution": "Some of these results are doubtful; see the notes after them.", "zero_of_the_shifts": "The blank only adds HfO₂ to HfO₂, which should shift nothing, yet its vacuum step lies 0.26 ± 0.05 V from that of the stack with no layer, for an unknown cause. So the zero of these shifts is unsure by about that much, and those from the blank were mostly more negative than the measured ones.", "threshold_shift_of_all_cells_V": {"mean": -0.465, "standard_error": 0.071, "cells": 128, "mean_from_the_stack_with_no_layer": -0.201}, "r2SCAN": {"vacuum_step_hafnia_less_silica_eV": 1.329, "slab_gap_eV": 2.845, "highest_filled_state_shares": {"O": 0.95, "Si": 0.0, "Hf": 0.05, "Lu": 0.0, "Pm": 0.0}, "lowest_empty_state_shares": {"O": 0.62, "Si": 0.22, "Hf": 0.0, "Lu": 0.0, "Pm": 0.16}, "threshold_shift_V": -1.783, "largest_force_left_eV_per_angstrom": 0.081, "dopants": {"Lu": {"effective_coordination_number": 4.5, "oxygen_bond_angstrom": 2.164, "share_of_its_oxygens_on_Si": 0.78, "share_of_its_oxygens_on_Hf": 0.33}, "Pm": {"effective_coordination_number": 5.34, "oxygen_bond_angstrom": 2.351, "share_of_its_oxygens_on_Si": 0.63, "share_of_its_oxygens_on_Hf": 0.4}}, "Si_O_Si_bridges": 39, "oxygens_on_one_Si": 18, "O_O_bonds": 0}, "structure_from_the_learned_potentials": {"cell_angstrom": [10.5, 10.5, 30.0], "elements": "O O Si Si Si O O O Si O O Si O O Si O Si O Si Si O O O O O Si O Si O O O O Si O Si Si O O Si O O O O Si O O O O O O Si O O Si O O O O O O Si O Si O Si Si O O O Si Si O O O O O O O Hf O O Hf O Hf O Hf Hf O Hf O Hf Hf O O Hf O O O Hf O O O O O O Hf O O Hf O O Hf O O Hf O Hf O Hf O Hf Hf Hf O Hf O Hf O O O Hf O O O O O O O O O Hf O O Hf O Lu O Lu O O O Pm O Pm Pm O Pm O O Pm Pm O O O", "tags": "11100011100110011011101000011110000000100010011110101111001111101011100022111121112122111221121122212221122111211111211112212211121212112211111211111111111111111111", "positions_angstrom": [[4.604, 2.381, 9.424], [9.228, 9.916, 11.41], [3.134, 7.666, 12.814], [5.177, 0.056, 7.155], [10.236, 8.836, 7.541], [8.065, 0.122, 8.854], [5.466, 4.661, 13.534], [3.193, 3.61, 12.57], [9.908, 5.252, 13.35], [1.141, 4.42, 7.934], [4.697, 5.555, 5.974], [2.823, 3.898, 17.516], [1.05, 2.11, 13.124], [2.021, 5.082, 5.57], [1.091, 3.98, 6.368], [1.683, 7.629, 13.552], [3.173, 10.211, 11.638], [6.965, 6.523, 7.118], [9.335, 10.361, 9.886], [4.688, 3.984, 9.536], [1.005, 6.042, 9.777], [5.476, 10.496, 8.718], [8.326, 6.697, 9.606], [4.266, 1.364, 6.756], [8.49, 2.088, 7.125], [3.159, 6.142, 6.1], [2.283, 10.496, 5.784], [5.455, 1.061, 9.974], [1.684, 4.287, 16.442], [1.911, 0.289, 10.804], [3.552, 6.177, 12.241], [9.384, 10.019, 6.745], [2.674, 8.983, 6.298], [4.204, 9.258, 6.876], [2.622, 1.268, 6.768], [8.585, 3.684, 6.782], [8.774, 4.814, 7.962], [2.877, 6.382, 7.687], [1.386, 1.345, 9.75], [6.706, 0.15, 6.549], [2.934, 7.616, 5.416], [1.292, 8.655, 7.13], [2.085, 1.236, 15.421], [8.154, 0.487, 7.276], [1.854, 2.555, 6.19], [9.44, 6.411, 12.175], [3.207, 4.596, 9.491], [1.499, 2.826, 10.594], [5.194, 4.363, 11.051], [9.471, 7.399, 7.348], [5.555, 5.409, 15.075], [7.084, 4.106, 6.191], [6.95, 7.321, 11.937], [1.668, 3.268, 12.219], [4.556, 0.31, 11.119], [4.361, 8.307, 13.6], [10.009, 3.853, 5.935], [5.543, 4.683, 8.338], [2.961, 8.629, 11.486], [7.926, 4.73, 11.118], [7.96, 6.352, 11.234], [7.535, 10.464, 18.108], [1.585, 0.808, 13.963], [2.164, 1.002, 8.328], [4.32, 4.799, 12.377], [2.068, 5.464, 8.751], [10.256, 1.28, 9.648], [6.774, 1.626, 10.652], [10.214, 6.019, 14.747], [8.352, 6.4, 7.98], [6.032, 5.204, 6.864], [10.206, 9.215, 9.122], [9.404, 3.234, 22.939], [1.898, 10.095, 22.32], [2.167, 1.695, 20.788], [9.303, 6.972, 19.642], [2.408, 8.739, 16.9], [0.41, 10.242, 14.139], [3.341, 8.495, 22.769], [9.891, 10.271, 19.111], [7.436, 3.22, 18.454], [8.627, 8.7, 18.831], [9.983, 8.579, 24.584], [5.935, 3.602, 21.713], [1.929, 1.5, 24.245], [3.11, 1.459, 22.582], [8.609, 1.579, 19.009], [4.988, 5.585, 21.716], [8.594, 7.111, 16.032], [4.158, 3.277, 22.735], [8.716, 1.316, 22.734], [0.828, 6.607, 20.516], [7.356, 7.854, 17.458], [6.84, 4.651, 23.48], [6.09, 10.395, 21.608], [4.611, 0.353, 17.825], [9.795, 6.929, 22.698], [7.242, 7.642, 24.51], [5.966, 6.515, 23.559], [9.594, 1.569, 17.107], [9.909, 10.07, 22.444], [1.534, 3.451, 22.446], [2.01, 8.547, 24.399], [7.726, 4.236, 21.029], [4.982, 3.156, 19.823], [0.655, 6.821, 24.159], [1.752, 6.711, 22.46], [4.537, 0.716, 20.669], [5.515, 7.231, 20.431], [3.757, 5.145, 17.931], [1.922, 4.926, 24.468], [3.668, 1.574, 19.12], [10.062, 1.763, 20.831], [8.983, 3.997, 13.726], [0.781, 0.07, 20.609], [4.091, 6.008, 15.242], [8.749, 5.139, 22.7], [7.708, 0.817, 20.661], [0.928, 3.421, 20.414], [6.456, 5.743, 19.2], [2.702, 8.463, 18.894], [3.052, 5.072, 22.76], [0.541, 3.283, 24.14], [5.845, 9.54, 15.65], [8.412, 8.438, 23.105], [9.925, 1.318, 24.427], [5.924, 9.366, 17.596], [10.086, 4.986, 20.954], [6.658, 1.966, 22.54], [7.408, 10.232, 23.103], [5.623, 4.219, 18.162], [9.945, 5.109, 24.48], [2.117, 0.009, 18.952], [5.426, 8.287, 22.322], [7.44, 6.84, 22.05], [3.517, 7.898, 20.803], [3.971, 6.662, 23.82], [4.337, 10.419, 23.007], [1.634, 6.79, 18.662], [9.936, 3.542, 18.896], [8.552, 5.015, 19.329], [6.827, 8.823, 20.148], [2.197, 5.029, 20.709], [0.717, 10.168, 24.033], [4.707, 8.03, 18.615], [6.423, 8.346, 13.839], [6.745, 6.547, 14.96], [10.13, 8.648, 12.978], [4.02, 2.768, 17.241], [9.824, 8.326, 17.079], [6.058, 4.339, 16.156], [4.55, 1.042, 15.418], [8.611, 8.368, 14.367], [7.104, 2.817, 12.605], [9.858, 3.628, 16.33], [2.099, 3.044, 18.724], [0.597, 10.325, 16.827], [1.031, 8.596, 20.365], [0.674, 4.562, 12.414], [10.014, 4.398, 10.104], [2.094, 6.682, 15.99], [8.842, 5.471, 17.224], [6.052, 1.588, 13.968], [2.931, 0.274, 13.166]]}, "structure_after_r2SCAN": {"cell_angstrom": [10.5, 10.5, 30.0], "elements": "O O Si Si Si O O O Si O O Si O O Si O Si O Si Si O O O O O Si O Si O O O O Si O Si Si O O Si O O O O Si O O O O O O Si O O Si O O O O O O Si O Si O Si Si O O O Si Si O O O O O O O Hf O O Hf O Hf O Hf Hf O Hf O Hf Hf O O Hf O O O Hf O O O O O O Hf O O Hf O O Hf O O Hf O Hf O Hf O Hf Hf Hf O Hf O Hf O O O Hf O O O O O O O O O Hf O O Hf O Lu O Lu O O O Pm O Pm Pm O Pm O O Pm Pm O O O", "tags": "11100011100110011011101000011110000000100010011110101111001111101011100022111121112122111221121122212221122111211111211112212211121212112211111211111111111111111111", "positions_angstrom": [[4.592, 2.323, 9.362], [9.198, 9.879, 11.379], [3.087, 7.557, 12.614], [5.177, 0.056, 7.155], [10.236, 8.836, 7.541], [8.065, 0.122, 8.854], [5.443, 4.636, 13.338], [3.151, 3.551, 12.481], [9.849, 5.096, 13.212], [1.141, 4.42, 7.934], [4.697, 5.555, 5.974], [2.845, 3.663, 17.129], [1.04, 2.005, 13.042], [2.021, 5.082, 5.57], [1.091, 3.98, 6.368], [1.676, 7.475, 13.412], [3.11, 10.107, 11.568], [6.965, 6.523, 7.118], [9.324, 10.357, 9.877], [4.669, 3.92, 9.473], [1.018, 6.069, 9.764], [5.476, 10.496, 8.718], [8.338, 6.693, 9.571], [4.266, 1.364, 6.756], [8.49, 2.088, 7.125], [3.159, 6.142, 6.1], [2.283, 10.496, 5.784], [5.421, 1.023, 9.992], [1.689, 4.08, 16.071], [1.86, 0.295, 10.791], [3.481, 6.094, 11.97], [9.384, 10.019, 6.745], [2.674, 8.983, 6.298], [4.204, 9.258, 6.876], [2.622, 1.268, 6.768], [8.585, 3.684, 6.782], [8.774, 4.814, 7.962], [2.877, 6.382, 7.687], [1.35, 1.33, 9.722], [6.706, 0.15, 6.549], [2.934, 7.616, 5.416], [1.292, 8.655, 7.13], [2.038, 1.064, 15.343], [8.154, 0.487, 7.276], [1.854, 2.555, 6.19], [9.383, 6.222, 12.021], [3.188, 4.525, 9.416], [1.444, 2.819, 10.511], [5.183, 4.267, 10.969], [9.471, 7.399, 7.348], [5.456, 5.395, 14.857], [7.084, 4.106, 6.191], [6.812, 7.064, 11.763], [1.638, 3.176, 12.144], [4.49, 0.204, 11.049], [4.362, 8.248, 13.258], [10.009, 3.853, 5.935], [5.543, 4.683, 8.338], [2.775, 8.556, 11.323], [7.943, 4.56, 10.883], [7.903, 6.17, 11.111], [7.559, 10.241, 17.731], [1.542, 0.684, 13.88], [2.164, 1.002, 8.328], [4.261, 4.744, 12.238], [2.068, 5.464, 8.751], [10.227, 1.271, 9.604], [6.716, 1.574, 10.708], [10.254, 5.861, 14.56], [8.352, 6.4, 7.98], [6.032, 5.204, 6.864], [10.206, 9.215, 9.122], [9.421, 2.947, 22.529], [1.915, 9.808, 21.91], [2.175, 1.435, 20.379], [9.334, 6.723, 19.26], [2.38, 8.513, 16.516], [0.378, 10.102, 14.006], [3.358, 8.208, 22.359], [9.907, 10.017, 18.725], [7.453, 2.968, 18.038], [8.639, 8.457, 18.509], [10.0, 8.291, 24.174], [5.963, 3.315, 21.349], [1.946, 1.213, 23.835], [3.127, 1.171, 22.172], [8.604, 1.33, 18.61], [5.011, 5.304, 21.311], [8.55, 6.892, 15.748], [4.175, 2.99, 22.325], [8.732, 1.028, 22.324], [0.864, 6.339, 20.106], [7.348, 7.63, 17.162], [6.856, 4.364, 23.069], [6.1, 10.126, 21.224], [4.625, 0.13, 17.489], [9.812, 6.641, 22.288], [7.258, 7.354, 24.1], [5.983, 6.228, 23.148], [9.641, 1.338, 16.753], [9.926, 9.783, 22.034], [1.551, 3.163, 22.035], [2.027, 8.259, 23.989], [7.744, 3.935, 20.616], [4.998, 2.884, 19.446], [0.672, 6.534, 23.749], [1.769, 6.423, 22.05], [4.533, 0.472, 20.307], [5.521, 6.956, 20.042], [3.769, 4.892, 17.594], [1.938, 4.638, 24.058], [3.68, 1.351, 18.762], [10.078, 1.504, 20.404], [8.897, 3.868, 13.593], [0.798, -0.193, 20.217], [3.963, 5.934, 14.929], [8.766, 4.851, 22.29], [7.728, 0.543, 20.274], [0.94, 3.16, 20.012], [6.485, 5.506, 18.823], [2.722, 8.217, 18.487], [3.069, 4.784, 22.35], [0.558, 2.996, 23.729], [5.816, 9.408, 15.336], [8.428, 8.151, 22.695], [9.942, 1.031, 24.017], [5.945, 9.157, 17.266], [10.104, 4.728, 20.559], [6.679, 1.678, 22.164], [7.425, 9.944, 22.693], [5.646, 3.983, 17.816], [9.962, 4.822, 24.07], [2.112, -0.246, 18.548], [5.442, 7.999, 21.912], [7.453, 6.556, 21.629], [3.512, 7.593, 20.401], [3.988, 6.374, 23.41], [4.354, 10.132, 22.597], [1.649, 6.537, 18.221], [9.97, 3.346, 18.478], [8.56, 4.784, 18.956], [6.837, 8.57, 19.759], [2.216, 4.749, 20.284], [0.734, 9.881, 23.623], [4.72, 7.799, 18.233], [6.43, 8.313, 13.562], [6.634, 6.529, 14.73], [10.181, 8.51, 12.81], [4.04, 2.535, 16.827], [9.815, 8.111, 16.72], [6.014, 4.293, 15.858], [4.448, 0.781, 15.195], [8.603, 8.156, 14.067], [6.958, 2.868, 12.567], [9.946, 3.407, 16.119], [2.111, 2.79, 18.313], [0.58, 10.072, 16.596], [1.045, 8.328, 19.945], [0.609, 4.437, 12.29], [10.072, 4.435, 10.069], [1.962, 6.466, 15.731], [8.821, 5.225, 16.86], [5.879, 1.57, 13.804], [2.9, 0.146, 13.107]]}, "notes_on_the_results": {"known_limit": "Where our DFT code holds a lanthanide's 4f shell in the core, it uses pslibrary's PAW files with an added f projector. That projector was set by agreement with VASP, so a repeat in VASP isn't wholly independent. "}, "run_times": ["melt and quench of 2 cells with the learned potential PET-MAD, 64 runs (164 atoms): 3,929 to 6,379 s each on 4 vCPUs (AMD EPYC).", "r²SCAN relaxation in our DFT code, 128 runs (164 atoms): 197 to 1,053 s each on 16 vCPUs (AMD EPYC, Intel Xeon).", "HSE06 single point in our DFT code, 4 runs (164 atoms): 778 to 956 s each on 16 vCPUs (AMD EPYC, Intel Xeon)."]}